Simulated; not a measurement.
{"formula": "SrRhPdSnSb", "space_group": "P4/nmm", "property": "electric field gradients and quadrupole couplings", "method": {"name": "r²SCAN", "program": "our DFT code", "known_error": "In our tests on 74 crystals, none a known magnet or with a U, 83 quadrupole couplings lay typically 10% from the measured ones, but small ones can be far off, and in four salts with nearly degenerate d orbitals Fe's Mössbauer splittings were mostly 1.6 to 3 times too large."}, "notes": ["The gradients are for atoms at rest. Vzz is the tensor's principal value of largest size. A coupling is the size of eQVzz/h, for the isotope's tabulated quadrupole moment Q (Stone, IAEA, INDC(NDS)-0833, 2021).", "Spin–orbit coupling is left out, which can move the gradients at and beside Sn and Sb. In our tests it moved some heavy elements' by next to nothing, and Bi's in Bi₂Se₃ by over half.", "The gradient at Pd is what is left of large parts that cancel. In our repeats of gradients over 0.3 × 10²¹ V/m² that passed our other checks, our DFT code's and VASP's sizes differed by over a quarter at 3 of 36 sites of Pd and 12 of 55 of Pt.", "The gradients are those of the magnetic state, whose order, uneven filling of the orbitals or slight distortion can give a site a gradient or an asymmetry that the structure's symmetry forbids. Where it makes a site's atoms differ, the largest is given. An NQR line leaves out the hyperfine field of that order, which would split it.", "The remaining notes are on the crystal's structure and ground state.", "The magnetic orders were compared without spin–orbit coupling, which is strong on Rh, and can change which is lowest."], "caution": "Some of these results are doubtful; see the notes after them.", "values": {"sites": {"Sr": {"Vzz_1e21_V_per_m2": 0.78, "asymmetry": 0.0, "isotope": "87Sr", "quadrupole_coupling_size_MHz": 5.79, "highest_NQR_line_MHz": 0.964}, "Rh": {"Vzz_1e21_V_per_m2": -1.76, "asymmetry": 0.0}, "Pd": {"Vzz_1e21_V_per_m2": -2.23, "asymmetry": 0.0, "isotope": "105Pd", "quadrupole_coupling_size_MHz": 35.6, "highest_NQR_line_MHz": 10.7}, "Sn": {"Vzz_1e21_V_per_m2": -14.8, "asymmetry": 0.0}, "Sb": {"Vzz_1e21_V_per_m2": -1.91, "asymmetry": 0.0, "Vzz_axis": "along c (towards a neighbouring Pd)", "isotope": "121Sb", "quadrupole_coupling_size_MHz": 25.1, "highest_NQR_line_MHz": 7.54}}}, "structure": {"origin_choice": 2, "cell": {"a": 4.483, "c": 11.189}, "sites": [["Sr", "2c", 0.25, 0.25, 0.2449], ["Rh", "2a", 0.75, 0.25, 0], ["Pd", "2c", 0.25, 0.25, 0.6386], ["Sn", "2b", 0.75, 0.25, 0.5], ["Sb", "2c", 0.25, 0.25, 0.8767]], "relaxed_in": "r²SCAN", "starting_structure": "a calculated one from the Open Quantum Materials Database"}, "ground_state": {"method": "r²SCAN", "program": "our DFT code", "energy_above_hull_meV_per_atom": 8, "magnetic_order": "antiferromagnetic", "kind_of_order_is_decided_in_this_method": false}, "notes_on_the_results": {"notes": ["At Sb, a coarser mesh of k-points changes the gradient by 7%.", "By Löwdin's projections, Sb's p orbital along the axis of Vzz holds 1.15 electrons, and the two across it 1.14 each on average. These counts move charge from anions to cations, so they compare only between sites with like neighbours, and to about 0.03 electron. In our tests an imbalance of under 0.2 electron followed the gradient poorly.", "At Sr, Rh, Pd and Sn, a coarser mesh of k-points may change the gradient by up to a quarter, or by 0.04 × 10²¹ V/m² where it is small.", "The remaining notes are on the crystal's structure and ground state.", "The magnetic order is undecided, since the lowest states are too close to rank with confidence. DFT often gives a metal weak moments that the real one lacks, so this one's may not be real."]}, "run_times": {"this_property": ["Our DFT code, r²SCAN single point with electric field gradients, 2 runs (20 atoms, spin-polarised): 46 s (256 k-points) and 61 s (392 k-points) on 16 vCPUs (AMD EPYC).", "Our DFT code, r²SCAN single point (20 atoms, 256 k-points, spin-polarised): 58 s on 16 vCPUs (AMD EPYC).", "Together these used 44 vCPU-minutes."]}}